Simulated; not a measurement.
{"film": "Ir", "face": "Ir(111)", "precursor": "Ir(C2H4)2(acac)", "co_reactants": ["CH3CH2I", "H2"], "abbreviations": {"Hacac": "acetylacetone (enol), C5H8O2", "acac": "acetylacetonate, C5H7O2"}, "about": "A calculated cycle of thermal atomic layer deposition (ALD), in growth on one face of the film itself, so it says nothing of nucleation on another material. Its values are calculated, and use a measurement only where they say so. The precursor and the process may never have been tried, and volatility wasn't calculated. * marks an adsorbed species, (g) a gas and (s) a solid. Formulas show which atoms are joined, and no multiple bonds.", "caveat": "In rev-vdW-DF2's tests of this slab with Cl, CO and an adatom, a finer k-mesh than the energies' moved an energy of adsorption by up to 0.02 eV (1.0%), a wider cell (where the site was the same) by 0.05 eV (2.3%), and more held layers by 0.06 eV (2.9%), where the percentages are of those energies' mean size.", "series": ["Thermal ALD on Ir(111) with CH3CH2I and then H2, in which the metal's precursor changes", "Thermal ALD on Ir(111) from Ir(C2H4)2(acac), in which the co-reactant changes", "Thermal ALD from Ir(C2H4)2(acac) and CH3CH2I and then H2, in which the film or its face changes"], "conditions": "Ir(C2H4)2(acac) at 10 Pa for 2 s, then CH3CH2I at 100 Pa for 10 s, then H2 at 100 Pa for 10 s, each followed by 5 s in vacuum.", "method": {"slab": "The slab was cut from the crystal at rev-vdW-DF2's lattice (a = 3.859 Å), and is 11.1 Å thick, with its lowest 67% of atoms held.", "dft": "Plane-wave PAW DFT in our DFT code. Each adsorbed fragment and each step was calculated alone on a slab about 11 to 14 Å wide. Learned potentials proposed poses and paths, and rev-vdW-DF2 gave the structures and the adsorbates' harmonic vibrations. r²SCAN+rVV10, optB88-vdW and RPBE are single points on those. optB88-vdW is close kin to rev-vdW-DF2, so their agreement shows little. RPBE has no dispersion, and can leave a molecule unbound on those structures, which acts as a false barrier to its landing, so its kinetics means little for bulky precursors.", "network": "The steps were listed by rule: the loss of each ligand, the scissions of small fragments, chosen transfers of H and of ligands, and the ways to volatile products. A step outside that list may be faster. A metal complex or silane that any of our cycles doses is taken only in the pose in which it lands, even where a step makes it on the face. Some have a form that is lower by 0.2 to about 2 eV, so such a step can be far too slow. A larger ligand breaks down only by the one or two routes that a rough search with the learned potential PET-MAD found easiest, and takes H in one order. That choice matters: for one Ru precursor, adding other cycles' carbon fragments cut the growth 7 to 600 times, and the precursor's own deposition thousands of times.", "rates": "Harmonic transition-state theory, on the adsorbates' own modes less a saddle's lowest, with those under 50 cm⁻¹ raised to that, and ideal gases with their full entropy. There's no tunnelling, and equivalent paths count once. Diffusion and a molecule's landing in its adsorbed state are assumed to have no barrier. An atom joins or leaves a solid, with no barrier, as a bare adatom. On a flat face a lone one usually lies well above the solid, so the last ligand may leave more easily at a real step or island. A metal atom can also do so with one of the face's O, as at a kink, and in a further run with one halogen. Either can give etching, which may or may not be real. Where DFT's layers of a compound film's own elements, or of Al or Zn, gather into islands, atoms also pass straight between those and the solids, which can speed etching as well as growth, though a step's values are a lone adatom's. Other atoms first have to leave theirs.", "simulation": "Our own mean-field rate equations, with 15 sites a nm² and nothing fitted to measurements, ran from the clean face for up to 100 cycles. Residues can go on building up for thousands, so even a growth that isn't marked as still changing may later fall, or stop. By-products never return, one with a metal, Si or B but no C or H leaves no faster than its vapour pressure in that functional allows (where it isn't also a reactant, and the calculated solids and 100 Pa of O2 can make it up; RPBE's is often many powers of ten above the others', and can give false etching), and the face keeps its structure. In a cycle, residues stay on top and block the face, and a solid that their chemical potentials favour is only noted. The precursor was also run by itself, on the steps that all its cycles on this face share, and once more with its metal's carbides, nitrides, oxides and phosphides free to grow and one atomic layer of the film within reach. Any carbon of its own can also become graphite, with no barrier, in a third such run, and in no other. In those three its own O, and its N except on a nitride, are crowded as its other fragments are. No other solid has a surface of its own, so the model can miss the growth of an oxide that ends a real window. The cycles ended sooner only where they repeated exactly, or were very slow to integrate. Any others are marked as still changing if their deposit varied by over 5% plus 0.005 atoms a nm² in the last 30, unless they swing. A swing's mean can depend on the time steps. Bare foreign adatoms that are under 1e-20 a site name no solid, unless the face also holds islands of them, or bare carbon chains.", "crowding": "A fragment's binding weakens as in DFT's layers of it, or of one with the same two or more atoms other than H, and steeply beyond the densest, which a small cell can make too sharp for a large ligand. Any other, and NH3, is raised by the layer's spreading pressure times its van der Waals footprint, and if it's volatile by at most its binding. Any attraction in DFT's layers is left out, unless single atoms gather into islands. A gas with a calculated vapour pressure counts as volatile above 1e-4 Pa, a sharp switch that can itself start or stop the growth. Only this cycle's own layers lend their curves, so another cycle on this face may crowd the same fragment differently. A molecule that may lie on top of the layer takes almost no room, so one that evaporates slowly can pile up past a layer. A metal complex's saddle is raised as its reactants are, and any other by the mean of its two sides. There are no hydrogen bonds between unlike species, so NH3 and H2O are hindered too much. In 5678 of our rev-vdW-DF2 calculations of a fragment or a saddle in a layer of another, made after this rule was chosen, the mean rise was 0.52 eV, and 0.80 eV by this rule, whose mean error was 0.50 eV (77% of the rises' mean size). 40% of those layers were of O, CO, Cl or F, and 75% on pure metals. A full layer can jam, since a step's products need their whole size in it, which can give a false lack of growth. Growth can be very sensitive to those sizes: making one residue 7% smaller cut one cycle's a hundredfold, and giving fragments that differ only in H their own sizes, in place of one, moved some onsets by over 200 K, in several functionals alike. The model also assumes that H crowds only H, that bare metal atoms crowd only each other, that a co-reactant's own O, N, halogen, Si, B, Al or Zn species crowd only each other (but for O beside a halide or oxide precursor), and that all the rest crowd each other. In DFT's layers those groups do crowd each other. The assumption stands in for a real layer's defects and for reactions on top of it, so the groups' amounts can add up to more than a real face holds. One further run has a single group. Where a layer was calculated in two cells, and its lone fragment binds more strongly in the wider one than in the narrower, that gain is left out, as is any smaller repulsion."}, "checks_against_measurements": ["This model missed our pass mark against published processes (70% of each outcome right, and temperatures within 50 K, better than guessing their median and 75% in order). So did an earlier version, whose cases guided its changes. It ran at its own doses, on flat faces, and is fitted to no case, but wasn't built blind to any. Growth counted, self-limited or not, at any temperature that the paper tried, unless one foreign solid stayed favoured. The figures are rev-vdW-DF2's. Its new cases are too few for a pass. Of 6 processes that grew the metal, it grew it in 3, but all of those are just old cases with one more dose. In 6 that grew an oxide or a nitride, it grew no metal, but nothing else either. For 7 precursors, its temperatures of decomposition were a mean 219 K from the published ones (42% of the absolute temperature; +162 K with its sign), or 120 K (23%; +40 K) if their carbon can become graphite, against 85 K for guessing their median. Many of the published ones are only upper bounds, and one is disputed. On the old cases, which are no test of the changes, it grew the metal in 19 of the 24 that did (RPBE in 4, and rev-vdW-DF2 in 2 if every adsorbate crowds every other), and wrongly in 3 of the 11 that didn't. It was off by 78 K (16%; +58 K) in 18 lowest reported temperatures of growth, against 47 K for guessing, and by 267 K (50%; +255 K) in 8 of decomposition, or 126 K (24%; +37 K) with graphite, against 86 K. Temperatures outside 50 to 650 °C count as those ends, and without graphite 9 of the 15 precursors didn't decompose below 650 °C. Most of the processes that grew the metal burn the ligands of Ru, Rh or Ir, and none confirms the model's growth from a chloride, or of a silicide or an aluminide.", "Against the tabulated enthalpies of 26 whole reactions of 12 precursors (halides, carbonyls and RuO₄), for each molecule of precursor, the mean absolute error was 1.57 eV (47% of the mean size) in rev-vdW-DF2, 1.59 (47%) in r²SCAN+rVV10, 1.94 (57%) in optB88-vdW and 1.76 (52%) in RPBE. Every one was too far uphill in every method, so the methods' spread doesn't show this error. VASP repeated three of them in all but RPBE, and was a further 0.05 to 0.36 eV uphill (2% to 13% of the error). In rev-vdW-DF2, 93 differences between them of over 0.3 eV (5.1 on average) were 15% off, and 95% had the right sign. So rev-vdW-DF2 missed our pass mark (0.5 eV and 15%). For 3 that burn two precursors' ligands, the mean absolute error was 5.53 eV (8.9% of the mean size) in rev-vdW-DF2, 4.46 (7.1%) in r²SCAN+rVV10, 5.67 (9.1%) in optB88-vdW and 4.88 (7.8%) in RPBE. So rev-vdW-DF2 missed our pass mark (the same).", "Against 15 barriers of small molecules on Ru, Rh, Ir and NiAl, derived from measurements (three are those of functionals that match molecular beams, one of them RPBE), the mean absolute error was 0.41 eV (46% of the mean size) in rev-vdW-DF2, 0.50 (55%) in r²SCAN+rVV10, 0.35 (39%) in optB88-vdW and 0.16 (18%) in RPBE. On average rev-vdW-DF2 put the 7 from the gas 0.56 eV (77%) too low, the 5 splittings on the surface 0.29 eV (31%) too low and the 3 recombinations 0.28 eV (22%) too high. In rev-vdW-DF2, 29 differences between them of over 0.2 eV (0.87 on average) were 58% off, and 86% had the right sign. So rev-vdW-DF2 missed our pass mark (0.2 eV and 25%, with differences under 50% off and 85% right in sign). RPBE met it. Trends between faces are barely tested. No measured case had a halogen, a precursor or a large ligand, or was on Mo or a silicide.", "Against 9 binding energies of H, O and small molecules on Ru, Rh and Ir, derived from measurements, the mean absolute error was 0.33 eV (29% of the mean size) in rev-vdW-DF2, 0.49 (43%) in r²SCAN+rVV10, 0.33 (29%) in optB88-vdW and 0.29 (25%) in RPBE. In rev-vdW-DF2, all of them were too strong. RPBE's error is mostly that of NH₃ and two alkanes, which it binds too weakly or not at all. In rev-vdW-DF2, 7 differences between them of over 0.2 eV (0.61 on average) were 25% off, and 100% had the right sign. So rev-vdW-DF2 missed our pass mark (0.2 eV and 25%, with differences under 50% off and 85% right in sign). Trends between faces are barely tested. No measured case had a halogen, a precursor or a large ligand, or was on Mo or a compound."], "this_network": {"fragments": 62, "steps": {"with a saddle": 84, "with no saddle on their lowest proposed path": 2, "with an estimated top": 3, "dropped, since a fragment of theirs falls apart by itself": 4}, "layers": 13}, "how_steps_are_given": "Each functional's list is the reaction energy and the barrier (electronic, in eV), and log10 of the rate constant per second at 200, 300 and 400 °C. All are for the bare face, and count from reactants that lie apart, so crowding changes them. A rate is the constant times each reactant's coverage, and a landing's is for one site at its dose's pressure. The bonds and the prefactor are rev-vdW-DF2's, and the prefactor goes with the electronic barrier at 300 °C. The lists of fastest steps rank only scissions, chosen transfers and desorption, and not additions or most other reverse steps, which may be faster.", "cycle": {"simulation": "rev-vdW-DF2's at 275 °C", "outcome": "self-limited growth, with solid C favoured", "its last cycle's balance for each Ir atom, to two figures, without traces but with side reactions, which an endless supply of gas can make huge": "Ir(C2H4)2(acac)(g) + 83 CH3CH2I(g) → Ir(s) + 0.091 Hacac(g) + 84 C2H4(g) + 0.94 C2H2(g) + 1.8 CO(g) + 36 H2(g) + 38 I2(g) + 3.3 CH4(g) + 7.3 HI(g)", "doubt": "For its gases to leave at 275 °C, the model's crowding has to weaken their binding: I2's by at least 2.1 eV and C2H2's by at least 1.0 eV. On a real face they may stay, or react in another way.", "route": "One closed route along that cycle's net flows, for one unit of Ir. Others run beside it, so its net reaction needn't be the balance. On balance this route takes up no CH3CH2I and H2.", "net": {"reaction": "Ir(C2H4)2(acac)(g) → Ir(s) + 2 C2H4(g) + 3/2 C2H2(g) + 2 CO(g) + 2 H2(g)", "electronic energy, and free energy at 200, 300 and 400 °C with each gas at 1 bar, in eV": {"rev-vdW-DF2": [6.45, 1.0, 0.03, -0.94], "r²SCAN+rVV10": [7.11, 1.66, 0.69, -0.28], "optB88-vdW": [6.29, 0.84, -0.13, -1.09], "RPBE": [5.42, -0.04, -1.0, -1.97]}, "agreement": "The functionals disagree on the sign at 300 °C, where they differ by up to 1.69 eV, or 365% of its mean size.", "by_other_methods": {"about": "Enthalpy at 298 K, partly from measurement. The gases and the solid's free atoms are in each method, in Gaussians, with rev-vdW-DF2's vibrations. The atoms condense by their elements' measured enthalpies of sublimation (CRC Handbook, 2000), and a compound forms from its elements in rev-vdW-DF2. It has no spin–orbit coupling, whose lowering of a heavy atom would put deposition further downhill. No rate or simulation uses it. Against the tabulated enthalpies of 12 reductions of gaseous halides and oxides by H₂, the mean absolute error was 0.46 eV (20% of the mean size) in ωB97M-V, 0.55 (23%) in ωB97M(2) and 0.35 (15%) in CCSD(T). So ωB97M-V missed our pass mark (0.5 eV and 15%). On the 26 reactions by which the slabs' methods were checked, the mean absolute error was 0.72 eV (21% of the mean size) in ωB97M-V, 0.85 (25%) in ωB97M(2) and 0.32 (9.4%) in CCSD(T). On the 3 that burn ligands, the mean absolute error was 1.68 eV (2.7% of the mean size) in ωB97M-V, 1.68 (2.7%) in ωB97M(2) and 0.32 (2.1%) in CCSD(T) (on the 1 that gave a value). No scored case had Rh or Ir.", "enthalpy_at_25_°C_eV": {"CCSD(T)": 4.94, "ωB97M-V": 5.03, "ωB97M(2)": 5.62}}}, "doses": [{"dose": "Ir(C2H4)2(acac)", "sum": "Ir(C2H4)2(acac)(g) → Ir(s) + 2 C2H4(g) + 2 CO(g) + 2 H2(g) + 3 CH*", "steps": [{"step": "Ir(C2H4)2(acac)(g) → Ir(C2H4)2(acac)*", "rev-vdW-DF2": [-2.49, 0.0, 3.6, 3.6, 3.6], "r²SCAN+rVV10": [-3.06, 0.0, 3.6, 3.6, 3.6], "optB88-vdW": [-2.48, 0.0, 3.6, 3.6, 3.6], "RPBE": [0.33, 0.33, -7.3, -6.5, -6.0]}, {"step": "Ir(C2H4)2(acac)* → Ir(C2H4)2* + acac*", "note": "Its top is the highest of several saddles.", "rev-vdW-DF2": [-0.51, 0.44, 8.9, 9.6, 10.2], "r²SCAN+rVV10": [-0.61, 0.47, 8.6, 9.4, 10.0], "optB88-vdW": [-0.42, 0.46, 8.7, 9.5, 10.1], "RPBE": [-0.75, 0.32, 10.2, 10.7, 11.1], "bonds_at_the_saddle": "Ir–O 2.61 Å", "log10_prefactor": 13.5}, {"step": "acac* → CH3C(CH)O* + CH3CO*", "rev-vdW-DF2": [-0.71, 0.39, 9.1, 9.8, 10.3], "r²SCAN+rVV10": [-0.8, 0.41, 9.0, 9.7, 10.2], "optB88-vdW": [-0.7, 0.37, 9.3, 10.0, 10.4], "RPBE": [-0.94, 0.36, 9.5, 10.1, 10.6], "bonds_at_the_saddle": "C–C 2.10 Å", "log10_prefactor": 13.2}, {"step": "Ir(C2H4)2* → Ir(C2H4)* + C2H4*", "rev-vdW-DF2": [-0.24, 0.26, 10.0, 10.4, 10.7], "r²SCAN+rVV10": [-0.21, 0.28, 9.7, 10.2, 10.5], "optB88-vdW": [-0.24, 0.27, 9.8, 10.3, 10.6], "RPBE": [-0.31, 0.32, 9.4, 9.9, 10.2], "bonds_at_the_saddle": "Ir–C 2.86 Å", "log10_prefactor": 12.7}, {"step": "CH3C(CH)O* → CH3CO* + CH*", "rev-vdW-DF2": [-0.5, 0.61, 6.7, 7.7, 8.4], "r²SCAN+rVV10": [-0.59, 0.6, 6.7, 7.8, 8.5], "optB88-vdW": [-0.45, 0.69, 5.8, 7.0, 7.8], "RPBE": [-0.42, 0.76, 5.1, 6.4, 7.3], "bonds_at_the_saddle": "C–C 1.77 Å", "log10_prefactor": 13.1}, {"step": "Ir(C2H4)* → Ir* + C2H4*", "rev-vdW-DF2": [0.68, 1.09, 0.6, 2.5, 3.9], "r²SCAN+rVV10": [0.74, 1.11, 0.4, 2.4, 3.8], "optB88-vdW": [0.67, 1.12, 0.3, 2.3, 3.7], "RPBE": [1.04, 1.48, -3.6, -0.9, 1.0], "bonds_at_the_saddle": "Ir–C 2.36 Å", "log10_prefactor": 12.1}, {"step": "CH3CO* → CH2CO* + H*", "times": "2", "rev-vdW-DF2": [0.23, 0.95, 3.2, 4.7, 5.8], "r²SCAN+rVV10": [0.11, 0.88, 3.9, 5.4, 6.4], "optB88-vdW": [0.33, 1.08, 1.8, 3.5, 4.8], "RPBE": [0.49, 1.19, 0.6, 2.6, 4.0], "bonds_at_the_saddle": "C–H 1.48 Å", "log10_prefactor": 13.1}, {"step": "CH2CO* → CHCO* + H*", "times": "2", "rev-vdW-DF2": [-0.23, 0.38, 10.8, 11.3, 11.7], "r²SCAN+rVV10": [-0.17, 0.45, 10.1, 10.7, 11.2], "optB88-vdW": [-0.22, 0.42, 10.3, 10.9, 11.4], "RPBE": [-0.35, 0.26, 12.1, 12.4, 12.6], "bonds_at_the_saddle": "C–H 1.43 Å", "log10_prefactor": 14.7}, {"step": "CHCO* → CO* + CH*", "times": "2", "rev-vdW-DF2": [-1.31, 0.41, 9.4, 10.1, 10.6], "r²SCAN+rVV10": [-1.49, 0.37, 9.9, 10.5, 10.9], "optB88-vdW": [-1.3, 0.44, 9.2, 9.9, 10.4], "RPBE": [-1.37, 0.39, 9.6, 10.3, 10.8], "bonds_at_the_saddle": "C–C 1.66 Å", "log10_prefactor": 13.7}, {"step": "C2H4* → C2H4(g)", "times": "2", "rev-vdW-DF2": [1.39, 1.39, 2.7, 5.1, 6.8], "r²SCAN+rVV10": [1.6, 1.6, 0.4, 3.2, 5.2], "optB88-vdW": [1.35, 1.35, 3.1, 5.5, 7.1], "RPBE": [0.61, 0.61, 11.0, 12.0, 12.7], "log10_prefactor": 17.3}, {"step": "CO* → CO(g)", "times": "2", "rev-vdW-DF2": [2.18, 2.18, -6.5, -2.7, 0.0], "r²SCAN+rVV10": [2.43, 2.43, -9.2, -4.8, -1.8], "optB88-vdW": [2.13, 2.13, -6.0, -2.3, 0.4], "RPBE": [1.8, 1.8, -2.5, 0.7, 2.9], "log10_prefactor": 16.5}, {"step": "2 H* → H2*", "times": "2", "rev-vdW-DF2": [0.96, 1.01, 4.0, 6.0, 7.3], "r²SCAN+rVV10": [1.18, 1.19, 2.2, 4.4, 6.0], "optB88-vdW": [0.88, 0.95, 4.7, 6.5, 7.8], "RPBE": [0.77, 0.93, 4.9, 6.7, 7.9], "bonds_at_the_saddle": "H–H 0.76 Å", "log10_prefactor": 14.9}, {"step": "H2* → H2(g)", "times": "2", "rev-vdW-DF2": [0.05, 0.05, 11.1, 11.0, 11.0], "r²SCAN+rVV10": [0.06, 0.06, 11.0, 10.9, 10.9], "optB88-vdW": [0.06, 0.06, 11.0, 10.9, 10.9], "RPBE": [-0.02, 0.0, 11.8, 11.6, 11.5], "log10_prefactor": 11.4}, {"step": "Ir* → Ir(s)", "reaction_energy_eV": {"rev-vdW-DF2": -1.83, "r²SCAN+rVV10": -1.93, "optB88-vdW": -1.73, "RPBE": -1.72}}]}, {"dose": "CH3CH2I", "sum": "3 CH* → 3/2 C2H2(g)", "steps": [{"step": "2 CH* → C2H2*", "times": "3/2", "rev-vdW-DF2": [0.63, 1.26, -0.6, 1.8, 3.5], "r²SCAN+rVV10": [0.71, 1.31, -1.2, 1.3, 3.0], "optB88-vdW": [0.56, 1.23, -0.3, 2.0, 3.6], "RPBE": [0.58, 1.23, -0.3, 2.0, 3.6], "bonds_at_the_saddle": "C–C 2.33 Å", "log10_prefactor": 12.9}, {"step": "C2H2* → C2H2(g)", "times": "3/2", "rev-vdW-DF2": [3.06, 3.06, -14.7, -9.2, -5.3], "r²SCAN+rVV10": [3.38, 3.38, -18.1, -12.0, -7.7], "optB88-vdW": [2.89, 2.89, -13.0, -7.7, -4.0], "RPBE": [2.31, 2.31, -6.8, -2.6, 0.3], "log10_prefactor": 17.7}]}]}, "competing_reactions": {"fastest_steps_of_each_reactant_and_ligand": {"Ir(C2H4)2(acac)*": [{"step": "Ir(C2H4)2(acac)* + H* → Ir(C2H4)2* + Hacac*", "note": "Its top isn't a converged saddle, but is held where a learned potential's was.", "rev-vdW-DF2": [-0.41, 0.37, 10.7, 11.3, 11.7], "r²SCAN+rVV10": [-0.48, 0.55, 8.8, 9.7, 10.4], "optB88-vdW": [-0.3, 0.38, 10.6, 11.2, 11.6], "RPBE": [-0.61, 0.12, 13.0, 13.1, 13.1], "log10_prefactor": 14.6}, {"step": "Ir(C2H4)2(acac)* → Ir(CH3C(O)CC(CH3)O)(C2H4)2* + H*", "rev-vdW-DF2": [-0.61, 0.67, 8.8, 9.7, 10.4], "r²SCAN+rVV10": [-0.7, 0.67, 8.8, 9.7, 10.4], "optB88-vdW": [-0.52, 0.78, 7.6, 8.8, 9.6], "RPBE": [-0.67, 0.61, 9.4, 10.3, 10.9], "bonds_at_the_saddle": "C–H 1.59 Å", "log10_prefactor": 15.6}, {"step": "Ir(C2H4)2(acac)* → Ir(C2H4)2* + acac*", "values": "as above"}, {"step": "Ir(C2H4)2(acac)* → Ir(C2H4)2(acac)(g)", "rev-vdW-DF2": [2.49, 2.49, -6.1, -1.5, 1.6], "r²SCAN+rVV10": [3.06, 3.06, -12.2, -6.6, -2.6], "optB88-vdW": [2.48, 2.48, -6.0, -1.5, 1.7], "RPBE": [-0.33, 0.0, 13.0, 13.1, 13.1], "log10_prefactor": 20.3}], "CH3CH2I*": [{"step": "CH3CH2I* → C2H5* + I*", "note": "In DFT further bonds parted beyond its top.", "rev-vdW-DF2": [-1.28, 0.21, 11.5, 11.7, 11.9], "r²SCAN+rVV10": [-1.45, 0.22, 11.3, 11.6, 11.8], "optB88-vdW": [-1.26, 0.23, 11.2, 11.5, 11.7], "RPBE": [-1.07, 0.28, 10.7, 11.1, 11.3], "bonds_at_the_saddle": "C–I 2.57 Å", "log10_prefactor": 13.5}, {"step": "CH3CH2I* → CH2CH2I* + H*", "note": "In DFT further bonds parted beyond its top.", "rev-vdW-DF2": [-0.15, 0.22, 11.4, 11.6, 11.8], "r²SCAN+rVV10": [-0.26, 0.23, 11.3, 11.6, 11.8], "optB88-vdW": [-0.14, 0.24, 11.2, 11.5, 11.7], "RPBE": [0.1, 0.29, 10.6, 11.0, 11.3], "bonds_at_the_saddle": "C–H 1.19 Å", "log10_prefactor": 13.5}, {"step": "CH3CH2I* → CH3CH2I(g)", "rev-vdW-DF2": [1.17, 1.17, 4.3, 6.4, 7.8], "r²SCAN+rVV10": [1.42, 1.42, 1.7, 4.2, 5.9], "optB88-vdW": [1.13, 1.13, 4.8, 6.7, 8.1], "RPBE": [0.15, 0.15, 13.0, 13.1, 13.1], "log10_prefactor": 16.7}], "H2*": [{"step": "H2* → H2(g)", "values": "as above"}, {"step": "H2* → 2 H*", "rev-vdW-DF2": [-0.96, 0.06, 10.7, 10.8, 10.9], "r²SCAN+rVV10": [-1.18, 0.0, 11.3, 11.3, 11.3], "optB88-vdW": [-0.88, 0.07, 10.6, 10.7, 10.8], "RPBE": [-0.77, 0.16, 9.6, 9.9, 10.1], "bonds_at_the_saddle": "H–H 0.76 Å", "log10_prefactor": 11.3}], "C2H4*": [{"step": "C2H4* → CH2CH* + H*", "rev-vdW-DF2": [-0.17, 0.28, 10.9, 11.2, 11.4], "r²SCAN+rVV10": [-0.25, 0.2, 11.7, 11.8, 12.0], "optB88-vdW": [-0.08, 0.4, 9.6, 10.1, 10.5], "RPBE": [-0.06, 0.39, 9.7, 10.2, 10.6], "bonds_at_the_saddle": "C–H 1.48 Å", "log10_prefactor": 13.6}, {"step": "C2H4* → C2H4(g)", "values": "as above"}, {"step": "C2H4* → 2 CH2*", "rev-vdW-DF2": [0.34, 1.45, -1.7, 0.9, 2.8], "r²SCAN+rVV10": [0.27, 1.45, -1.7, 0.9, 2.8], "optB88-vdW": [0.41, 1.52, -2.4, 0.4, 2.3], "RPBE": [0.42, 1.54, -2.6, 0.2, 2.1], "bonds_at_the_saddle": "C–C 2.07 Å", "log10_prefactor": 13.7}], "acac*": [{"step": "acac* → CH3C(O)CC(CH3)O* + H*", "rev-vdW-DF2": [-0.39, 0.5, 9.4, 10.2, 10.7], "r²SCAN+rVV10": [-0.48, 0.52, 9.2, 10.0, 10.5], "optB88-vdW": [-0.36, 0.51, 9.2, 10.0, 10.6], "RPBE": [-0.46, 0.32, 11.2, 11.7, 12.0], "bonds_at_the_saddle": "C–H 1.48 Å", "log10_prefactor": 14.5}, {"step": "acac* → CH3C(CH)O* + CH3CO*", "values": "as above"}]}, "the_precursor_alone": {"about": "One dose and purge of the precursor on the clean face at 400 °C, in rev-vdW-DF2's simulation.", "gases_given_off_less_taken_up_per_nm2": {"H2(g)": 7.9, "CO(g)": 3.4, "Ir(C2H4)2(acac)(g)": -1.8, "C2H4(g)": 1.7, "C2H2(g)": 1.2, "Hacac(g)": 0.11, "CH2CO(g)": 0.0063}, "left_on_each_nm2": {"C*": 3.2, "CH*": 1.2, "C2*": 0.9, "CHC*": 0.27}, "one_of_its_routes": "Ir(C2H4)2(acac)(g) → Ir(s) + 2 C2H4(g) + 2 CO(g) + 5/2 H2(g) + 2 CH* + C*", "steps": [{"step": "Ir(C2H4)2(acac)(g) → Ir(C2H4)2(acac)*", "values": "as above"}, {"step": "Ir(C2H4)2(acac)* → Ir(CH3C(O)CC(CH3)O)(C2H4)2* + H*", "values": "as above"}, {"step": "Ir(CH3C(O)CC(CH3)O)(C2H4)2* → Ir(C2H4)2* + CH3C(O)CC(CH3)O*", "note": "Its lowest proposed path had no saddle. Any further barrier is the height of a pose on that path over the lowest one.", "rev-vdW-DF2": [-0.29, 0.11, 11.4, 11.6, 11.8], "r²SCAN+rVV10": [-0.39, 0.14, 11.2, 11.4, 11.6], "optB88-vdW": [-0.26, 0.06, 11.9, 12.0, 12.1], "RPBE": [-0.54, 0.1, 11.6, 11.7, 11.9], "log10_prefactor": 12.6}, {"step": "CH3C(O)CC(CH3)O* → CH3C(C)O* + CH3CO*", "rev-vdW-DF2": [-0.19, 0.73, 5.0, 6.3, 7.1], "r²SCAN+rVV10": [-0.17, 0.74, 4.9, 6.2, 7.1], "optB88-vdW": [-0.17, 0.83, 4.0, 5.4, 6.4], "RPBE": [-0.48, 0.88, 3.5, 5.0, 6.0], "bonds_at_the_saddle": "C–C 1.90 Å", "log10_prefactor": 12.7}, {"step": "Ir(C2H4)2* → Ir(C2H4)* + C2H4*", "values": "as above"}, {"step": "CH3C(C)O* → CH3CO* + C*", "rev-vdW-DF2": [-0.16, 0.63, 5.1, 6.3, 7.0], "r²SCAN+rVV10": [-0.36, 0.52, 6.3, 7.2, 7.8], "optB88-vdW": [-0.11, 0.71, 4.3, 5.6, 6.5], "RPBE": [0.12, 0.95, 1.7, 3.4, 4.6], "bonds_at_the_saddle": "C–C 1.96 Å", "log10_prefactor": 11.8}, {"step": "Ir(C2H4)* → Ir* + C2H4*", "values": "as above"}, {"step": "CH3CO* → CH2CO* + H*", "times": "2", "values": "as above"}, {"step": "CH2CO* → CHCO* + H*", "times": "2", "values": "as above"}, {"step": "CHCO* → CO* + CH*", "times": "2", "values": "as above"}, {"step": "C2H4* → C2H4(g)", "times": "2", "values": "as above"}, {"step": "CO* → CO(g)", "times": "2", "values": "as above"}, {"step": "2 H* → H2*", "times": "5/2", "values": "as above"}, {"step": "H2* → H2(g)", "times": "5/2", "values": "as above"}, {"step": "Ir* → Ir(s)", "values": "as above"}]}, "by_thermodynamics": {"about": "Each reactant's most favourable overall reaction by itself or with the film, whatever its rate, among the calculated solids and this network's gases, by rev-vdW-DF2's free energy at 300 °C.", "Ir(C2H4)2(acac)": {"reaction": "Ir(C2H4)2(acac)(g) → Ir(s) + 17/4 C(s) + CO2(g) + 15/4 CH4(g)", "electronic energy, and free energy at 200, 300 and 400 °C with each gas at 1 bar, in eV": {"rev-vdW-DF2": [-4.35, -6.82, -7.28, -7.73], "r²SCAN+rVV10": [-4.37, -6.84, -7.31, -7.76], "optB88-vdW": [-4.28, -6.75, -7.21, -7.66], "RPBE": [-4.21, -6.68, -7.14, -7.59]}, "agreement": "The functionals agree on the sign at 300 °C, where they differ by up to 0.17 eV, or 2% of its mean size."}, "CH3CH2I": {"reaction": "CH3CH2I(g) → C(s) + CH4(g) + HI(g)", "electronic energy, and free energy at 200, 300 and 400 °C with each gas at 1 bar, in eV": {"rev-vdW-DF2": [-0.24, -0.93, -1.03, -1.14], "r²SCAN+rVV10": [-0.23, -0.91, -1.02, -1.12], "optB88-vdW": [-0.24, -0.92, -1.03, -1.14], "RPBE": [-0.18, -0.86, -0.97, -1.08]}, "agreement": "The functionals agree on the sign at 300 °C, where they differ by up to 0.06 eV, or 6% of its mean size."}, "H2": "none"}, "decomposition_in_the_gas": {"method": "Single points in Gaussian bases in our DFT code, on PBE0-D3(BJ) structures, for the single steps that a search with the learned potential OrbMol-v2 found likeliest. Saddles have transition-state theory's rates, and bonds that break without one a ceiling, from rejoining at every collision. The rates are for 10 Pa of the vapour in 100 Pa of N2, and are forward ones alone, so less is lost where the products rejoin. Surfaces, chains and routes of several steps aren't counted, and can be far faster. Against 5 measured rates of silanes' and aluminium alkyls' eliminations at high pressure, the rates were off by a mean factor of 18.1 in ωB97M-V, 19.8 in PBE0-D3(BJ) and 86.0 in r²SCAN-D4. As free-energy barriers, in ωB97M-V, 8 differences between them of over 0.2 eV (0.68 on average) were 29% off, and 100% had the right sign. So ωB97M-V missed our pass mark (tenfold, with differences under 50% off and 85% right in sign). No transition metal's rate was checked, nor the slowing at low pressure. These rates aren't in the simulation.", "Ir(C2H4)2(acac)": {"no_result": "It isn't given here."}, "CH3CH2I": {"fastest_at_400_°C": "CH3CH2I → C2H5 + I", "log10 of a ceiling on the calculated channels' forward rate per second at 200, 300 and 400 °C": {"ωB97M-V": [-9.1, -5.1, -2.4], "PBE0-D3(BJ)": [-9.4, -5.3, -2.5], "r²SCAN-D4": [-8.0, -4.2, -1.5], "ωB97M(2)": [-10.2, -6.0, -3.1], "CCSD(T)": [-10.0, -5.8, -3.0]}}, "H2": {"fastest_at_400_°C": "H2 → 2 H", "log10 of a ceiling on the calculated channels' forward rate per second at 200, 300 and 400 °C": {"ωB97M-V": [-39.8, -31.6, -25.8], "PBE0-D3(BJ)": [-38.0, -30.1, -24.5], "r²SCAN-D4": [-39.4, -31.3, -25.6], "ωB97M(2)": [-39.8, -31.6, -25.8], "CCSD(T)": [-40.2, -31.9, -26.1]}}}}, "simulated_growth": {"about": "Simulated every 25 °C. Growth is the metal's atoms a nm² in the last cycle, and counts from 0.15. It's unlimited, as in chemical vapour deposition, if it's over 30 or if a dose of the precursor by itself still deposits over a quarter as much after 200 to 1,900 s of it, on the shared steps, which lack any traps or routes that this cycle's add. That deposit may then still be changing, by tenfold or more. What one reactant deposits otherwise is named at about that share, and etching is a net loss of the metal. Such rates assume an endless supply of gas. Self-limited growth needn't be saturated, since the cycle may clear the residues that stop a reactant by itself. A window is where growth is self-limited, the metal's share of the deposit is within 9 at.% of the film's, the precursor doesn't go on depositing with its residues, and no foreign solid is named. One is named only if it's favoured at the end of every dose (in unlimited growth, of the precursor's), among the elements and the incomplete set of compounds, nearly all binary, that were calculated. The face also has to hold over one atom a nm² of each of its foreign elements, even if only in whole ligands, so a solid may be favoured within a window too. Of several, the one that gains most for each of its atoms is named, though another may be more stable. Wherever growth passed those tests as self-limited, up to five cycles were also run with the precursor's dose 100 times as long, and likewise with that of any co-reactant with Al or Zn. The precursor's part of a deposit is its metal, and that co-reactant's is all the rest. Unless that part was then under 4.5 atoms a nm², or under 7.5 times the usual growth, whole runs followed with the dose 10 and 100 times as long, and one that swings gives its mean. A rise from one length to the next is steep if each usual dose's length adds over 0.15 atoms a nm², and over a quarter of the usual growth. Growth doesn't count as self-limited where that part passes 45 atoms a nm² (80 for the precursor on a metal, with a co-reactant of Si or B, or with one of Al or Zn where the precursor alone deposits under 0.15) with or after a steep rise, even if it then levels off. Where the hundredfold dose gave under 45, but over 13.5 and over 22.5 times the usual growth, a dose 1,000 times as long was run too, which counts only if its own rise is steep. All those runs start from the clean face, which a longer dose can poison sooner, so a rise can be missed. The amounts are given up to 400 °C, and not for the further runs. All four functionals put every checked deposition from a halide, a carbonyl or RuO4 too far uphill, by about half of its enthalpy's mean size, so a lack of growth, or etching, may be false even where they agree.", "doubt": "The precursor's carbon has no sink in the model's main runs, so any that stays shuts the face, and limits the growth by assumption. A lack of deposition by the precursor alone, or a window's upper end, is therefore no sign that it's stable. In the other limit, if its carbon can also become graphite with no barrier, which may be too easy, the precursor alone first goes on depositing at 150 °C in rev-vdW-DF2. Only bare C atoms and chains become graphite, so any other fragments can jam the face, and delay that by over 100 K. Whether rev-vdW-DF2 has a window rests on which adsorbates are assumed to crowd each other.", "rev-vdW-DF2": {"outcomes": {"50 °C": "no growth of Ir", "75 to 125 °C": "no growth of Ir, with solid C favoured", "150 to 375 °C": "self-limited growth, with solid C favoured", "400 to 650 °C": "unlimited growth, with solid C favoured"}, "°C": [100, 150, 200, 250, 300, 350, 400], "Ir in a cycle": [0.034, 0.3, 1.3, 1.5, 1.4, 1.4, 1.5], "Ir from the precursor alone, with no sink for its carbon": [0.024, 0, 0, 0, 0.037, 0.18, 0.4], "Ir from the precursor alone, if its residues can form solids, and its carbon graphite, with no barrier": [0.028, 0.17, 2.0, 25, 220, 1400, 6400], "atoms a nm² in a cycle with longer doses of Ir(C2H4)2(acac)": {"350 °C": {"times as long": [1, 10, 100], "Ir": [1.4, 2.4, 12]}, "375 °C": {"times as long": [1, 10, 100], "Ir": [1.4, 3.2, 21]}}, "still_changing_in_the_last_cycle": "100 °C", "earlier_cycles_that_did_grow_where_the_last_doesn't,_if_ten_or_more": {"100 °C": 32}, "C left in broken ligands by its first dose": [9.4, 9.5, 10, 11, 9.8, 8.1, 6.7], "at_125_°C_where_the_cycles_give_no_growth": {"left_on_each_nm2": {"I*": 6.8, "CH*": 4.4, "CO*": 2.0, "CH3C*": 1.8}}}, "r²SCAN+rVV10": {"outcomes": {"50 to 100 °C": "no growth of Ir, with solid C favoured", "125 to 150 °C": "no growth of Ir", "175 to 400 °C": "self-limited growth", "425 to 650 °C": "unlimited growth, with solid C favoured"}, "°C": [100, 150, 200, 250, 300, 350, 400], "Ir in a cycle": [0.014, 0.15, 1.2, 1.4, 1.5, 1.6, 1.8], "Ir from the precursor alone, with no sink for its carbon": [0.016, 0, 0, 0, 0.021, 0.11, 0.4], "Ir from the precursor alone, if its residues can form solids, and its carbon graphite, with no barrier": [0.017, 0.031, 0.45, 4.9, 44, 300, 1600], "atoms a nm² in a cycle with longer doses of Ir(C2H4)2(acac)": {"375 °C": {"times as long": [1, 10, 100], "Ir": [1.6, 3.0, 16]}, "400 °C": {"times as long": [1, 10, 100], "Ir": [1.8, 4.4, 30]}}, "still_changing_in_the_last_cycle": "100 °C", "earlier_cycles_that_did_grow_where_the_last_doesn't,_if_ten_or_more": {"150 °C": 29}, "C left in broken ligands by its first dose": [11, 11, 11, 9.8, 10, 9.6, 8.7], "at_150_°C_where_the_cycles_give_no_growth": {"left_on_each_nm2": {"I*": 6.8, "CO*": 5.7, "CH*": 2.7, "H*": 0.74}, "most_limiting_step": "CO* → CO(g), in the dose and purge of CH3CH2I. Its barrier on the bare face is 2.43 eV. Made ten times faster both ways, it raises the growth a few cycles later from 0.15 to 0.48, the most of 28 tried that pile up no residue. Over the last 20 of 200 more cycles the mean growth is 0.49 with that haste, and 0.15 without."}}, "optB88-vdW": {"outcomes": {"50 to 100 °C": "no growth of Ir, with solid C favoured", "125 °C": "self-limited growth, with solid C favoured", "150 °C": "no growth of Ir, with solid C favoured", "175 to 325 °C": "self-limited growth, with solid C favoured", "350 to 650 °C": "unlimited growth, with solid C favoured"}, "°C": [100, 150, 200, 250, 300, 350, 400], "Ir in a cycle": [0.043, 0.15, 1.7, 2.7, 2.2, 2.2, 3.3], "Ir from the precursor alone, with no sink for its carbon": [0.018, 0, 0, 0.006, 0.094, 0.7, 2.2], "Ir from the precursor alone, if its residues can form solids, and its carbon graphite, with no barrier": [0.018, 0.24, 2.7, 32, 280, 1700, 7500], "still_changing_in_the_last_cycle": "100 °C", "C left in broken ligands by its first dose": [9.1, 9.1, 13, 14, 14, 10, 5.5], "at_100_°C_where_the_cycles_give_no_growth": {"left_on_each_nm2": {"CO*": 6.7, "I*": 6.7, "Ir(C2H4)*": 0.62, "CH3C*": 0.39}, "most_limiting_step": "None was found within a few cycles, but making CO* → CO(g) ten times faster both ways helps later. Over the last 20 of 200 more cycles the mean growth is 0.098 with that haste, and 0.031 without. No other step was followed so long."}}, "RPBE": {"outcomes": {"50 to 100 °C": "no growth of Ir", "125 to 525 °C": "no growth of Ir, with solid C favoured", "550 to 650 °C": "no growth of Ir"}, "°C": [100, 150, 200, 250, 300, 350, 400], "Ir in a cycle": [0, 0, 0, 0, 0, 0, 0], "Ir from the precursor alone, with no sink for its carbon": [0, 0, 0, 0, 0, 0, 0], "Ir from the precursor alone, if its residues can form solids, and its carbon graphite, with no barrier": [0, 0, 0, 0, 0, 0, 0], "C left in broken ligands by its first dose": [0, 0, 0, 0, 0, 0, 0], "at_400_°C_where_the_cycles_give_no_growth": {"left_on_each_nm2": {"C*": 2.3}, "most_limiting_step": "Ir(C2H4)2(acac)* → Ir(C2H4)2* + acac*, in the dose and purge of Ir(C2H4)2(acac). Its barrier on the bare face is 0.32 eV. Made ten times faster both ways, it raises the growth a few cycles later from 1.9e-07 to 1.1e-06, the most of 43 tried that pile up no residue. Over the last 20 of 200 more cycles the mean growth is 1.1e-06 with that haste, and 1.9e-07 without."}}, "rev-vdW-DF2, if every adsorbate crowds every other": {"50 to 100 °C": "no growth of Ir, with solid C favoured", "125 to 150 °C": "no growth of Ir", "175 to 200 °C": "self-limited growth", "225 to 300 °C": "self-limited growth, with solid C favoured", "325 to 350 °C": "self-limited growth", "375 to 650 °C": "unlimited growth, with solid C favoured"}, "rev-vdW-DF2, if a metal atom can join or leave the film with one halogen, as at a kink": {"50 °C": "no growth of Ir", "75 to 125 °C": "no growth of Ir, with solid C favoured", "150 to 375 °C": "self-limited growth, with solid C favoured", "400 to 650 °C": "unlimited growth, with solid C favoured"}}, "one_simulated_cycle": {"about": "Cycle 4 of rev-vdW-DF2's simulation at 275 °C, on each nm². Only the largest amounts are given.", "doses": [{"dose": "Ir(C2H4)2(acac)", "gases_given_off_less_taken_up": {"H2(g)": 2.5, "CO(g)": 1.8, "C2H4(g)": 1.4, "Ir(C2H4)2(acac)(g)": -1.4, "Hacac(g)": 0.13, "C2H2(g)": 0.007}, "left_after_its_purge": {"CH*": 6.2, "I*": 4.1, "CH3C(C)O*": 1.1, "CH2C*": 0.27, "CHC*": 0.15, "C*": 0.11}}, {"dose": "CH3CH2I", "gases_given_off_less_taken_up": {"CH3CH2I(g)": -120, "C2H4(g)": 120, "H2(g)": 57, "I2(g)": 54, "HI(g)": 7.7, "C2H2(g)": 1.3, "CO(g)": 0.61}, "left_after_its_purge": {"CH*": 7.0, "I*": 6.8, "CH2C*": 0.57, "CH3C(C)O*": 0.42, "CHC*": 0.26, "CH3C*": 0.16}}, {"dose": "H2", "gases_given_off_less_taken_up": {"H2(g)": -8.6, "CH4(g)": 4.7, "HI(g)": 2.7, "C2H4(g)": 1.3, "CO(g)": 0.17}, "left_after_its_purge": {"I*": 4.1, "C*": 1.9, "CH*": 0.86, "CO*": 0.26}}]}, "simulated_window_up_to_400_°C": {"rev-vdW-DF2": "none", "r²SCAN+rVV10": "175 to 400 °C", "optB88-vdW": "none", "RPBE": "none", "agreement": "The functionals disagree on whether there is one.", "rev-vdW-DF2, if every adsorbate crowds every other": "175 to 200 and 325 to 350 °C", "rev-vdW-DF2, if a metal atom can join or leave the film with one halogen, as at a kink": "none", "what the precursor's own deposition leaves of each window if its carbon can also become graphite with no barrier": {"r²SCAN+rVV10": "175 °C"}, "self-limited growth, without the window's other conditions": {"rev-vdW-DF2": "150 to 375 °C", "r²SCAN+rVV10": "175 to 400 °C", "optB88-vdW": "125 and 175 to 325 °C", "RPBE": "none"}}}